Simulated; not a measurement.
{"material": "amorphous Sb₂₉Ge₁₀Se₆₁", "nominal_atomic_percent": {"Ge": 10.0, "Sb": 29.0, "Se": 61.0}, "how_its_cells_were_made": "A learned potential (a NEP) cooled 6 melts of about 100 atoms (starting temperature 1200 K) at 0.7 K/ps, under 0.3 GPa, and another, PET-MAD, annealed them. VASP, in r²SCAN+rVV10 without spin, then relaxed each glass's atoms and volume at 0 K. The melts were cooled under a load, which was chosen to bring six trial glasses near their measured densities. So fast a quench leaves more disorder than a real glass has, and the composition may really crystallise or unmix.", "cell": "Number 1 of 6. One cell's values scatter about the glass's.", "atoms_in_the_cell": {"Ge": 10, "Sb": 28, "Se": 60}, "structure": {"method": "A learned potential's quench, last relaxed in r²SCAN+rVV10 by our DFT code.", "cubic_cell_side_angstrom": 14.47, "positions_angstrom": {"Ge": [[10.31, 10.18, 7.76], [9.27, 7.33, 5.71], [14.26, 10.5, 14.32], [13.65, 1.42, 12.07], [2.44, 13.99, 3.22], [3.72, 9.6, 10.88], [3.49, 5.68, 1.86], [0.82, 14.02, 0.12], [8.59, 2.72, 2.55], [13.84, 7.39, 1.27]], "Sb": [[4.68, 2.02, 2.05], [11.57, 5.27, 2.83], [9.37, 13.32, 6.37], [8.24, 6.3, 11.24], [6.61, 10.81, 4.98], [5.24, 6.33, 7.67], [4.31, 13.83, 11.16], [3.28, 11.52, 6.38], [10.29, 2.3, 6.44], [2.53, 5.47, 10.49], [6.99, 5.73, 3.72], [0.35, 9.7, 8.93], [7.56, 13.78, 12.55], [10.61, 3.77, 12.19], [3.91, 6.55, 13.87], [13.61, 11.66, 5.96], [6.96, 9.91, 11.74], [1.33, 2.08, 5.39], [7.63, 2.46, 10.36], [11.28, 6.65, 8.52], [13.44, 3.48, 8.34], [12.7, 12.82, 11.76], [1.51, 0.39, 9.13], [6.4, 12.52, 1.42], [10.87, 10.07, 13.7], [9.66, 13.76, 2.22], [2.45, 5.59, 5.47], [14.32, 4.12, 0.2]], "Se": [[0.88, 9.18, 1.5], [2.1, 11.78, 3.92], [5.65, 1.14, 12.59], [13.8, 6.05, 8.73], [13.45, 3.29, 5.73], [12.33, 0.21, 13.63], [13.19, 9.36, 12.55], [11.57, 7.74, 1.87], [10.26, 11.88, 11.89], [8.46, 8.68, 7.52], [6.67, 2.88, 3.91], [11.79, 3.7, 0.76], [4.66, 9.34, 5.95], [3.27, 14.12, 0.99], [1.5, 2.99, 8.69], [12.33, 11.48, 0.87], [2.16, 7.95, 11.55], [11.6, 7.05, 5.93], [0.56, 9.47, 6.33], [0.4, 0.81, 3.3], [8.42, 8.16, 3.71], [13.43, 3.75, 11.87], [11.66, 0.07, 6.53], [10.45, 1.96, 3.8], [2.58, 3.55, 2.45], [8.25, 5.21, 6.02], [6.55, 12.85, 10.31], [14.11, 6.45, 13.59], [7.65, 4.08, 12.51], [14.42, 5.58, 2.69], [2.97, 4.37, 12.84], [9.48, 12.16, 8.7], [3.56, 7.21, 3.7], [1.31, 11.93, 13.29], [2.5, 11.18, 9.62], [8.84, 11.53, 1.08], [13.64, 12.0, 8.55], [5.52, 12.81, 6.28], [11.72, 9.11, 9.35], [8.74, 1.28, 0.66], [1.43, 1.1, 12.7], [4.57, 4.28, 6.15], [10.73, 6.37, 12.09], [1.0, 14.3, 6.66], [9.29, 0.76, 11.34], [11.14, 10.69, 5.59], [7.25, 7.72, 13.16], [4.16, 0.73, 4.29], [12.76, 0.45, 10.1], [5.66, 9.08, 9.63], [9.88, 3.67, 9.6], [2.73, 7.1, 7.61], [8.87, 5.01, 1.89], [5.06, 5.18, 10.0], [5.33, 10.61, 2.68], [4.68, 10.51, 12.87], [5.64, 5.18, 0.92], [4.08, 0.63, 8.92], [8.11, 1.06, 7.12], [7.39, 13.75, 3.51]]}}, "density": {"method": "The volume that VASP's r²SCAN+rVV10 gave after the learned potential's quench.", "known_error": "It was about 4% under the measured density in 32 chalcogenide glasses and films.", "g_per_cm3": 4.86}, "thermal_conductivity": {"method": "Calculated by the harmonic theory of Allen and Feldman, in r²SCAN+rVV10 without spin, by our plane-wave PAW DFT code. That relaxed the cell's atoms again at its volume, to 0.003 eV/Å, and found its force constants by perturbation theory, at 300 eV and Γ. They were interpolated to 4×4×4 wavevectors, with the long-ranged forces of the Born charges. A mode's diffusivity sums its couplings to the others by the heat flux, and we gave that sum's delta function a Gaussian's standard deviation of 0.36 meV, which is four spacings of the lower half of the modes. The modes have Bose–Einstein statistics, and the structure is frozen at every temperature. Anharmonicity, the long free paths of sound waves, any electrons' heat and a film's interfaces are left out.", "known_error": "It usually reads low, and it failed its check on changes. For about 35 chalcogenide glasses and films at room temperature, it gave a median of about 0.75 of the measured value, and 0.6 to 1.15 for eight in ten. Most bulk selenides read about 0.7, as did Ge₂Sb₂Te₅, the best-measured film, while one laboratory's films and two Te-rich glasses mostly read high. It followed the changes among bulk Ge–Ga–Se glasses, but among like tellurides it did worse than assuming none. Other temperatures are unchecked, and many such glasses soften or crystallise below 600 K.", "at_300_k_w_per_m_k": 0.146, "along_x_y_and_z_at_300_k_w_per_m_k": [0.143, 0.17, 0.125], "by_temperature_w_per_m_k": {"100 K": 0.13, "150 K": 0.139, "200 K": 0.143, "250 K": 0.145, "300 K": 0.146, "400 K": 0.147, "500 K": 0.148, "600 K": 0.148}}, "dielectric_response": {"method": "Perturbation theory in r²SCAN+rVV10 by our DFT code, on one shifted k-point, with the ions' part from the harmonic modes at Γ. One soft mode can dominate that part in a cell.", "known_error": "These weren't checked against measurements, and defect levels in a quenched cell's gap can inflate them. In 99 chalcogenide cells the electronic constant was a median 6% above that of a method in VASP, and the static one 9%.", "electronic_dielectric_constant": 8.32, "static_dielectric_constant": 17.3, "mean_born_charges_e": {"Ge": 2.41, "Sb": 2.89, "Se": -1.75}}, "run_times": ["r²SCAN+rVV10 relaxation, perturbation theory with a field and Allen–Feldman sums in our DFT code (98 atoms): 1,113 s on 16 vCPUs (AMD EPYC)."]}